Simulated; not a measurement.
{"formula": "Zn3V2O8", "space_group": "Cmce", "property": "barrier to an ion's migration", "of": {"ion": "Zn", "charge": 2, "mechanism": "vacancy", "path": "the easiest"}, "method": {"name": "r²SCAN in a supercell, on paths from nudged elastic bands in the learned potential PET-MAD", "program": "The DFT code, with UPET 0.3.1 and ASE 3.30 for the paths", "known_error": "For doubly charged ions in crystals without moments we have compared only four barriers with measurements, which plain r²SCAN missed by 0.1 to 0.3 eV, three of them too low."}, "notes": ["The barrier is the least energy, above the lowest form of one isolated vacancy, at which the hops that were found join into an endless path. The energy to make the vacancy, its binding to other defects, and zero-point motion are left out.", "The supercell has 78 atoms and repeats every 8.2 Å, with the crystal's lattice held. The vacancy is made by removing Zn²⁺, against a uniform background charge, so no polaron goes with it.", "The potential's own values and the size corrections come from structures that the learned potential PET-MAD relaxed and DFT didn't. The potential was trained on r²SCAN, and has no notion of charge.", "Each energy has its own size correction, for the strain between the defect and its periodic copies, which the potential finds in a cell of 312 atoms. By a sum over point charges, the charge's interaction with its copies makes the barrier too high by about 0.6 eV divided by the static permittivity, which wasn't calculated.", "An element's sites are numbered in the order in which the structure lists them.", "The search follows a limited number of forms and hops, and can miss a lower path.", "Fixed settings of the search for hops, unless a run says otherwise: BFGS relaxes the defect's forms to 0.015 eV/Å or for 150 steps, whichever comes first. A band starts with 5 to 9 images between its ends, and has springs of 1 eV/Å² and the improved tangent. FIRE moves it to 0.3 eV/Å or for 25 steps, and then, with its top image climbing and looser limits for the others, to 0.04 eV/Å or for 80 steps. A band that passes a resting place is split there. A top image that hasn't settled is then moved on its own, by BFGS. A hop is given up if its ends relax to other places, if over 0.12 eV/Å is left on its top image, or if an atom jumps over 2.2 Å between images. In a larger cell BFGS relaxes each form and saddle to 0.01 eV/Å or for 110 steps, with a saddle kept from moving along its band. Any band still running 120 minutes into the search is stopped, and so is any relaxation at 180 minutes.", "Fixed settings of DFT's correction of a hop: it takes up to 10 quasi-Newton steps, which start from the potential's force constants and move no atom over 0.2 Å. They end once the next is predicted to change the energy by under 0.02 eV, or 0.06 after the last that is allowed, and that change is added. A saddle whose first forces reach 0.15 eV/Å (rms) is also tested by a step off it, if any step is left.", "The remaining notes are on the crystal's structure and ground state.", "In our tests on thirteen oxides of pentavalent V, the gap in r²SCAN was from 13% narrower than the measured one to 30% wider, and more often wider."], "values": {"barrier_eV": 0.84, "path_crosses_the_crystal": "in the ac plane", "hops_calculated_in_DFT": [{"between": "Zn1 and Zn2", "length_Å": 3.0, "direction": "along ⟨212⟩", "saddle_above_the_lowest_form_eV": 0.84}, {"between": "Zn2 and Zn2", "length_Å": 3.03, "direction": "along a", "saddle_above_the_lowest_form_eV": 0.85}], "neighbours_of_the_moving_ion": {"at_the_limiting_saddle": "3 O at 1.82 to 2.06 Å", "nearest_other_atom_there": "O at 2.38 Å", "nearest_O_there_had_they_not_moved": "1.46 to 2.10 Å", "nearest_O_when_it_is_on_its_lattice_site": "6 at 2.01 to 2.19 Å"}, "size_correction_in_the_barrier_eV": -0.04, "by_the_learned_potential_alone": {"barrier_eV": 0.78, "energies_along_the_limiting_hop_without_size_correction_eV": [0.0, 0.18, 0.45, 0.71, 0.82, 0.44, 0.15], "limiting_hop_bows_by_Å": 0.3}}, "structure": {"cell": {"a": 6.052, "b": 11.54, "c": 8.243}, "sites": [["Zn", "4a", 0, 0, 0], ["Zn", "8e", 0.25, 0.1361, 0.25], ["V", "8f", 0, 0.1223, 0.6202], ["O", "8f", 0, 0.0006, 0.7547], ["O", "8f", 0, 0.2501, 0.2277], ["O", "16g", 0.2284, 0.1183, 0.5011]], "relaxed_in": "r²SCAN", "starting_structure": "a calculated one from the Materials Project"}, "ground_state": {"method": "r²SCAN", "program": "dft", "energy_above_hull_meV_per_atom": 0, "magnetic_order": "none"}, "notes_on_the_results": {"notes": ["As the potential relaxes it, without DFT, the vacancy is lowest at Zn1. It is 0.15 eV higher at Zn2.", "On the potential's vacancy and saddle, r²SCAN found forces of 0.08 eV/Å (rms). Relaxing them in r²SCAN moved atoms by up to 0.13 Å. That took 1 step for the vacancy and 1 step for the saddle.", "Joining hops into one network in all three directions takes 1.14 eV, by a calculation that rests partly on structures which only the potential relaxed.", "In the supercell the potential has 0.82 eV for the saddle that limits its own easiest path, and on the same structures, with no atom moved, a second potential, PET-OMat, has 0.88 eV."]}, "run_times": {"this_property": ["The learned potential PET-MAD, relaxations and nudged elastic bands for a vacancy's hops (77 atoms, at least 4 paths, minima and saddles relaxed again with 311 atoms): 6.5 min on 16 vCPUs (Intel Xeon).", "The learned potential PET-MAD, finite-difference Hessian to precondition DFT's steps, 3 runs (77 atoms): 55 to 59 s each on 4 vCPUs (AMD EPYC), summing to 2.8 min.", "r²SCAN single point, 6 runs (77 atoms, 1 k-point, charged cell): 15 to 21 s each on 4 vCPUs (AMD EPYC), summing to 1.7 min.", "Together these used 2.0 vCPU-hours."]}}